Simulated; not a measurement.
{"formula": "Co3(PO4)2", "space_group": "P2_1/c", "property": "refractive index and optical absorption", "method": {"name": "r²SCAN+U by independent particles, moved to HSE06's gap, without excitons, local fields, phonons or spin–orbit coupling", "program": "dft", "known_error": "We have no test on magnets, and in our tests on 54 other crystals with direct gaps over 1.2 eV, it missed the refractive index measured below the gap by 3% on average."}, "notes": ["In a magnet one shift for all transitions is crude, and those within an ion's own shell, which colour many such crystals, are missing.", "The onsets share the error of HSE06's gap. In our tests on 44 magnetic insulators of 3d metals, HSE06 missed the measured gap, mostly an edge of absorption, by 0.7 eV on average, and was usually too wide.", "The remaining notes are on the crystal's structure and ground state.", "In our tests on oxides, the gap in r²SCAN with a U missed measured ones by 0.5 eV on average, and was about as often too wide as too narrow.", "r²SCAN+U can choose the wrong magnetic order, or give one to a crystal that really has none."], "structure": {"cell": {"a": 5.064, "b": 8.371, "c": 8.798, "beta": 120.79}, "sites": [["Co", "2a", 0, 0, 0], ["Co", "4e", 0.0195, 0.1395, 0.6147], ["P", "4e", 0.3425, 0.6944, 0.3027], ["O", "4e", 0.1955, 0.6371, 0.7441], ["O", "4e", 0.1889, 0.5795, 0.1431], ["O", "4e", 0.2767, 0.6432, 0.4472], ["O", "4e", 0.3102, 0.1951, 0.1267]], "relaxed_in": "r²SCAN+U (U = 2.3 eV on Co)", "starting_structure": "a measured one from the Crystallography Open Database"}, "values": {"refractive_index_at_long_wavelengths": 1.69, "electronic_permittivity": 2.84, "refractive_index_at_589_nm": 1.71, "refractive_index_at_589_nm_by_polarisation": {"at 57° from c": 1.68, "along b": 1.71, "at 26° from a": 1.72}, "birefringence_at_long_wavelengths": 0.038, "birefringence_at_589_nm": 0.041, "abbe_number": 51, "onset_of_direct_absorption_at_1_per_μm_eV": 4.87, "onset_above_band_gap_eV": 0.14, "onset_of_direct_absorption_at_10_per_μm_eV": 5.98, "direct_absorption_at_589_nm_per_μm": 0, "efficiency_of_an_ideal_solar_cell_0.5_μm_thick_by_direct_absorption_percent": 0.0}, "ground_state": {"method": "r²SCAN+U", "program": "dft", "energy_above_hull_meV_per_atom": 0, "magnetic_order": "antiferromagnetic"}, "notes_on_the_results": {"notes": ["Every transition is moved up by 1.13 eV, which makes the least direct gap 4.74 eV, as in HSE06. That is also its band gap.", "The transition across r²SCAN+U's least direct gap is forbidden or nearly so: its Kane energy 2|p|²/m is under 0.01 eV. The first transition at that point whose mean Kane energy is 1 eV or more lies 2.87 eV higher.", "Some polarisation reaches 1 per μm at 4.86 eV, and at 5.04 eV all of them do, a spread of 0.18 eV. The first polarisation lies at 44° from c and the last at 20° from a, 83° apart.", "Up to 12 eV, the mean ε₂, smoothed, has a peak of 1.3 at 7.8 eV."]}, "run_times": {"this_property": ["HSE06 single point (52 atoms, 12 k-points, spin-polarised): 86 s on 16 vCPUs (AMD EPYC).", "r²SCAN+U single point with independent-particle optics, 2 runs (52 atoms, 72 k-points, spin-polarised): 1.9 min (1 k-point for the optics, 145 empty bands) and 34 min (203 empty bands) on 16 vCPUs (AMD EPYC).", "Together these used 10 vCPU-hours."]}}